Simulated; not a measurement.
{"formula": "GdCo2Ge2", "space_group": "I4/mmm", "property": "Bader charges", "method": {"name": "r²SCAN, with Bader's analysis of the density", "program": "our DFT code", "known_error": "In our tests on over 100 crystals, our DFT code's and VASP's mean charges of an element differed by 0.01 e in the median, and by about 0.3 e at most, in perchlorates, where our DFT code's match a calculation with all the electrons."}, "notes": ["A Bader charge is not an oxidation state: in a salt it's usually smaller, and in an alloy it also counts how the atoms share the space.", "Our own script averages the atoms' charges, and gives any maximum of the density on a bond between two like atoms of a non-metal or metalloid to those atoms.", "Electrons between the atoms, as in an electride, count as an atom's unless the density has a maximum there.", "The remaining notes are on the crystal's structure and ground state.", "r²SCAN puts the magnetic metals Cr, Fe and Co too low in energy beside many of their compounds, so one that has been made can seem unstable, most of all where that element is among its competing phases.", "r²SCAN can choose the wrong magnetic order in a metal."], "structure": {"cell": {"a": 3.937, "c": 10.142}, "sites": [["Gd", "2a", 0, 0, 0], ["Co", "4d", 0, 0.5, 0.25], ["Ge", "4e", 0, 0, 0.3706]], "relaxed_in": "r²SCAN", "starting_structure": "a calculated one from the Materials Project"}, "values": {"mean_charges_e": {"Gd": 1.57, "Co": -0.28, "Ge": -0.51}, "mean_basin_volumes_Å3": {"Gd": 16.8, "Co": 13.4, "Ge": 17.5}}, "ground_state": {"method": "r²SCAN", "program": "our DFT code", "energy_above_hull_meV_per_atom": 11, "magnetic_order": "antiferromagnetic", "kind_of_order_is_decided_in_this_method": false}, "notes_on_the_results": {"notes": ["The remaining notes are on the crystal's structure and ground state.", "The crystal lies 11 meV per atom above another structure of this formula, one from the Materials Project in space group I4/mmm, which starts out like this one and relaxes to a lower minimum that is 2% larger in volume."]}, "run_times": {"this_property": ["Our DFT code, r²SCAN single point with Bader charges (10 atoms, 588 k-points, spin-polarised): 29 s on 16 vCPUs (AMD EPYC)."]}}